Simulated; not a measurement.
{"formula": "MnNi3", "space_group": "Pmmm", "property": "Bader charges", "method": {"name": "r²SCAN, with Bader's analysis of the density", "program": "our DFT code", "known_error": "In our tests on over 100 crystals, our DFT code's and VASP's mean charges of an element differed by 0.01 e in the median, and by about 0.3 e at most, in perchlorates, where our DFT code's match a calculation with all the electrons."}, "notes": ["Sites are numbered by element in the order of the structure's list, and are given only where an element's atoms differ by 0.05 e or more.", "A Bader charge is not an oxidation state: in a salt it's usually smaller, and in an alloy it also counts how the atoms share the space.", "Our own script averages the atoms' charges, and gives any maximum of the density on a bond between two like atoms of a non-metal or metalloid to those atoms.", "Electrons between the atoms, as in an electride, count as an atom's unless the density has a maximum there.", "The remaining notes are on the crystal's structure and ground state.", "r²SCAN can give a metal moments that are too large, or that the real one lacks, and can choose the wrong order."], "structure": {"cell": {"a": 2.581, "b": 3.432, "c": 5.096}, "sites": [["Mn", "1a", 0, 0, 0], ["Ni", "1c", 0, 0, 0.5], ["Ni", "2t", 0.5, 0.5, 0.2621]], "relaxed_in": "r²SCAN", "starting_structure": "a calculated one from the Alexandria database"}, "values": {"mean_charges_e": {"Mn": 0.6, "Ni": -0.2}, "charges_of_unlike_sites_e": {"Ni1": -0.08, "Ni2": -0.26}, "mean_basin_volumes_Å3": {"Mn": 10.5, "Ni": 11.5}}, "ground_state": {"method": "r²SCAN", "program": "our DFT code", "energy_above_hull_meV_per_atom": 93, "magnetic_order": "ferromagnetic"}, "notes_on_the_results": {"notes": ["The remaining notes are on the crystal's structure and ground state.", "The crystal lies 93 meV per atom above another structure of this formula, a measured one (COD 1523338) in space group Pm-3m."]}, "run_times": {"this_property": ["Our DFT code, r²SCAN single point with Bader charges (4 atoms, 4,536 k-points, spin-polarised): 32 s on 16 vCPUs (AMD EPYC)."]}}